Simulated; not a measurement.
{"formula": "AgMn(SeO4)2", "space_group": "C2/m", "property": "quasiparticle band gap", "method": {"name": "G₀W₀ from r²SCAN, without phonons or spin–orbit coupling, but for the values that name the coupling", "program": "VASP 6.6.1", "known_error": "In our tests on 16 magnetic insulators of 3d metals, G₀W₀ from r²SCAN missed the measured gap, mostly an optical one, by 0.35 eV on average and by 1.1 at worst, and was usually too narrow."}, "notes": ["Whether the gap is direct is judged in the zone of the magnetic cell, which is twice as large as the crystal's primitive cell and folds its bands.", "VASP gives the quasiparticle levels, in the ground state's magnetic order, and our own scripts extrapolate them in k-points and basis and interpolate them between k-points.", "The remaining notes are on the crystal's structure and ground state.", "r²SCAN can choose the wrong magnetic order, or give one to a crystal that really has none."], "caution": "Some of these results are doubtful; see the notes after them.", "structure": {"cell": {"a": 7.993, "b": 5.551, "c": 7.284, "beta": 93.92}, "sites": [["Ag", "2a", 0, 0, 0], ["Mn", "2c", 0, 0, 0.5], ["Se", "4i", 0.3682, 0, 0.7259], ["O", "4i", 0.2342, 0, 0.5383], ["O", "4i", 0.2853, 0, 0.9217], ["O", "8j", 0.0136, 0.2566, 0.2935]], "relaxed_in": "r²SCAN", "starting_structure": "a calculated one, made by putting other elements into a structure from the Materials Project or the Crystallography Open Database and relaxing it with the learned potential PET-OMat"}, "values": {"band_gap_eV": 2.1, "gap_type": "indirect, but nearly direct", "least_direct_gap_eV": 2.15, "numerical_error_eV": 0.17, "band_gap_with_spin_orbit_eV": 2.07, "band_gap_in_r²SCAN_eV": 0.65, "quasiparticle_weight_at_valence_top": 0.68, "quasiparticle_weight_at_conduction_bottom": 0.68}, "ground_state": {"method": "r²SCAN", "program": "our DFT code", "energy_above_hull_meV_per_atom": 67, "band_gap_eV": 0.65, "magnetic_order": "antiferromagnetic"}, "notes_on_the_results": {"notes": ["Other k-points, in another valley or along a flat band, lie so near an edge in energy that whether the gap is direct is too close to tell.", "By their charge within the atoms' spheres, at the nearest k-points that were calculated, the states at the top are 34% Ag d, 29% O p and 26% Mn d, and those at the bottom 55% Mn d and 24% O p. In these runs r²SCAN's own gap is 0.65 eV, and these two states lie 0.68 eV apart in it. The electrons' permittivity ε∞, in the RPA on r²SCAN's orbitals, is 4.5 on the finest mesh. The quasiparticles' weights Z are 0.68 at the top and 0.68 at the bottom.", "Convergence: meshes of 8 and 12 k-points, with the screening and the empty bands cut off at 100 eV, put the two edge states 2.27 eV apart. Extrapolating the mesh changes that by −0.01 eV, and extrapolating the basis by −0.15 eV. These steps are numerical, and only their sum is G₀W₀'s gap. The basis's effect was found on a coarse mesh, in the chemical cell with parallel spins, with cutoffs of up to 350 eV, and carried to these states by a fit on their orbitals. The gap's numerical error is about ±0.17 eV, mostly from the basis.", "With spin–orbit coupling and the spins along c, the gap is 2.07 eV. The shifts are those of like states in self-consistent r²SCAN+U, at the edges' k-points and others near them in energy. That run has a U of 4 eV, starts from the collinear filling of the d orbitals, and tries no other."]}, "run_times": {"this_property": ["Our DFT code, r²SCAN single point with band energies (24 atoms, 128 k-points, bands at 5 k-points, spin-polarised): 26 s on 16 vCPUs (AMD EPYC)."]}}